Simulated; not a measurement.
{"formula": "Ba3Co2O8", "space_group": "R-3m", "property": "refractive index and optical absorption", "method": {"name": "r²SCAN+U by independent particles, moved to HSE06's gap, without excitons, local fields, phonons or spin–orbit coupling", "program": "dft"}, "notes": ["The onsets share the error of HSE06's gap. In our tests on eight compounds of Cr, Fe, Co or Ni without moments, HSE06's gap was always wider than the measured one, by 0.5 to 2.3 eV, about as much as it lay above plain r²SCAN's.", "Coordinates of k are in the reciprocal axes of the conventional cell.", "The remaining notes are on the crystal's structure and ground state.", "In a compound of low-spin Fe, Co or Ni without moments, the gap in r²SCAN+U can be too wide as well as too narrow."], "caution": "Some of these results are doubtful; see the notes after them.", "values": {"refractive_index_at_long_wavelengths": 2.16, "electronic_permittivity": 4.67, "refractive_index_at_589_nm": 2.33, "refractive_index_at_589_nm_by_polarisation": {"across c": 2.32, "along c": 2.33}, "birefringence_at_long_wavelengths": 0.023, "birefringence_at_589_nm": 0.009, "abbe_number": null, "onset_of_direct_absorption_at_1_per_μm_eV": 2.75, "onset_above_band_gap_eV": 0.08, "onset_of_direct_absorption_at_10_per_μm_eV": 2.84, "direct_absorption_at_589_nm_per_μm": 0, "efficiency_of_an_ideal_solar_cell_0.5_μm_thick_by_direct_absorption_percent": 7.7}, "structure": {"cell": {"a": 5.666, "c": 21.543}, "sites": [["Ba", "3a", 0, 0, 0], ["Ba", "6c", 0, 0, 0.2086], ["Co", "6c", 0, 0, 0.4075], ["O", "6c", 0, 0, 0.3301], ["O", "18h", 0.1616, 0.8384, 0.5655]], "relaxed_in": "r²SCAN+U (U = 2.3 eV on Co)", "starting_structure": "a calculated one from the Alexandria database"}, "ground_state": {"method": "r²SCAN+U", "program": "dft", "energy_above_hull_meV_per_atom": 132, "magnetic_order": "none"}, "notes_on_the_results": {"notes": ["The shift to HSE06's gap, of 1.34 eV, is probably set by d or f levels. It would then be false for the other transitions, and this spectrum far from the real one.", "Every transition is moved up by 1.34 eV, which makes the least direct gap 2.75 eV, as in HSE06. The band gap in HSE06 is 2.66 eV, and without phonons nothing is absorbed between the two.", "The transition across r²SCAN+U's least direct gap, at a point near k = (0.46, 0, 0.96), is weak: its Kane energy 2|p|²/m is 0.01 eV, as a mean over polarisations (0.02 across c and 0.00 along c). No transition at that point up to 3.0 eV higher has a mean Kane energy of 1 eV. But absorption is strong just above that gap, so the transition across the least direct gap doesn't describe the edge.", "Up to 10 eV, the mean ε₂, smoothed by 0.1 eV, has peaks of 4.0 at 3.2 eV, 5.8 at 4.6 eV, 4.0 at 5.9 eV and 5.4 at 7.2 eV.", "The mean index rises by 0.2241 from 656 to 486 nm, for an Abbe number of 5.9, which doesn't count, since the crystal absorbs at or near those wavelengths.", "Sunlight (AM1.5G) offers 4.4 mA/cm² above the band gap of 2.66 eV, of which a film 500 nm thick on a mirror, with no reflection at its front, absorbs 3.5 by direct transitions. With only the radiative loss of a perfect absorber with that gap, a film's efficiency would be 7.7%.", "If this gap lies between the filled and the empty d levels of Co, HSE06 may overstate it, since in pyrite it sets such levels over 1 eV farther apart than GW does (Zhang and Jiang, 2021, Front. Chem. 9, 747972). The onsets would then be too high, and the index too low."], "on_the_method": {"known_error": "In our test on pyrite, in which so large a shift was set by d levels, this method put the edge of absorption over 1 eV too high."}}, "run_times": {"this_property": ["HSE06 single point with band energies (13 atoms, 108 k-points, bands at 6 k-points): 66 s on 16 vCPUs (Intel Xeon).", "r²SCAN+U single point with independent-particle optics (13 atoms, 196 k-points, 123 bands, k·p interpolation between the k-points): 47 s on 4 vCPUs (AMD EPYC).", "r²SCAN+U single point with independent-particle optics (13 atoms, 196 k-points, 1 k-point for the optics, 43 empty bands): 16 s on 4 vCPUs (AMD EPYC).", "Together these used 22 vCPU-minutes."]}}